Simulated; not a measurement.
{"formula": "CsRbPbCl4", "space_group": "I4mm", "property": "spin–orbit splittings at the band edges", "method": {"name": "r²SCAN with spin–orbit coupling", "program": "dft", "known_error": "In our tests on 11 semiconductors with no atom heavier than tellurium, r²SCAN's split-off energies were typically 5% under the measured ones (in Carrier and Wei, arXiv:cond-mat/0403409), while its gaps are usually too narrow, and its spin splittings have had only one test against measurement (Sakano et al., arXiv:1205.3005)."}, "notes": ["The bands, and so the gap, were made self-consistent with spin–orbit coupling, with no atom moved.", "Coordinates of k are in the reciprocal axes of the conventional cell.", "The remaining notes are on the crystal's structure and ground state.", "Without spin–orbit coupling, the gap in r²SCAN+rVV10 of a halide of Tl or Pb is typically about 10% too narrow.", "With spin–orbit coupling a gap in r²SCAN+rVV10 is usually too narrow, so it needn't be nearer the real one than the gap without."], "structure": {"cell": {"a": 5.574, "c": 16.872}, "sites": [["Cs", "2a", 0, 0, 0], ["Rb", "2a", 0, 0, 0.2771], ["Pb", "2a", 0, 0, 0.6382], ["Cl", "2a", 0, 0, 0.4667], ["Cl", "2a", 0, 0, 0.8042], ["Cl", "4b", 0, 0.5, 0.1462]], "relaxed_in": "r²SCAN+rVV10", "starting_structure": "a calculated one from the Alexandria database"}, "values": {"r²SCAN_gap_without_the_coupling_eV": 2.97, "r²SCAN_gap_with_the_coupling_eV": 2.05, "valence_top_at": "near k = (0.49, 0.49, 0.01)", "conduction_bottom_at": "near k = (0.49, 0.49, 0.01)", "valence_spin_splitting_meV": 0, "valence_spin_splitting_coefficient_α_eV_Å": 0.23, "conduction_spin_splitting_meV": 23, "conduction_spin_splitting_coefficient_α_eV_Å": 0.7}, "ground_state": {"method": "r²SCAN+rVV10", "program": "dft", "energy_above_hull_meV_per_atom": 57, "magnetic_order": "none"}, "notes_on_the_results": {"notes": ["Without the coupling, the conduction edge at the zone-boundary point k = (0.5, 0.5, 0) has three levels within 1.10 eV. With it, the second pair of levels there lies 1.41 eV higher than the first, and the third 2.15 eV higher. The closest fit to one threefold level has a split-off energy of 1.60 eV. That doesn't count as a value, since levels so far apart may be unrelated, and fit by chance.", "Without the coupling, the valence edge isn't a threefold level that lies clear of the other bands, so it gets no split-off energy.", "Spins at the valence edge: the band's two branches lie within 1 meV of each other. Near the zone-boundary point k = (0.5, 0.5, 0) they part by 2αk, with a linear coefficient α of 0.23 eV Å across [0 0 1] and next to nothing along it. The spins circle round the point at right angles to k, in Rashba's pattern. Their component along any one axis makes up at most 51% of their squared length, with each direction of k weighted by its splitting squared. Rashba's pattern makes up 100% of the spins' squared length, with the same weights.", "Spins at the conduction edge: the band's two branches lie 23 meV apart. The edge lies 0.017 Å⁻¹ from the zone-boundary point k = (0.5, 0.5, 0), where time reversal makes them meet, and 6.5 meV lower than the band there. Near that point they part by 2αk, with a linear coefficient α of 0.70 eV Å across [0 0 1] and next to nothing along it. The spins circle round the point at right angles to k, in Rashba's pattern. Their component along any one axis makes up at most 84% of their squared length, with each direction of k weighted by its splitting squared. The points that are equivalent to it, or nearly, have other axes, and over them all the share is 50%. Rashba's pattern makes up 87% of the spins' squared length, with the same weights."]}, "run_times": {"this_property": ["r²SCAN single point, 2 runs (7 atoms): 10 s (32 k-points) and 16 s (147 k-points) on 4 vCPUs (Intel Xeon).", "r²SCAN single point with band energies, 2 runs (7 atoms, 32 k-points): 12 s (bands at 22 k-points) and 22 s (bands at 51 k-points) on 4 vCPUs (Intel Xeon).", "r²SCAN+SOC single point with band energies (7 atoms, 32 k-points, with a search for the band edges over many further k-points): 21 s on 16 vCPUs (Intel Xeon).", "Together these used 9.6 vCPU-minutes."]}}